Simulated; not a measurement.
{"formula": "Rb2BeSiTe4", "space_group": "Fddd", "property": "Bader charges", "method": {"name": "r²SCAN+rVV10, with Bader's analysis of the density", "program": "our DFT code", "known_error": "In our tests on over 100 crystals, our DFT code's and VASP's mean charges of an element differed by 0.01 e in the median, and by about 0.3 e at most, in perchlorates, where our DFT code's match a calculation with all the electrons."}, "notes": ["A Bader charge is not an oxidation state: in a salt it's usually smaller, and in an alloy it also counts how the atoms share the space.", "Our own script averages the atoms' charges, and gives any maximum of the density on a bond between two like atoms of a non-metal or metalloid to those atoms.", "The values leave out spin–orbit coupling.", "The remaining notes are on the crystal's structure and ground state.", "The gap in r²SCAN+rVV10 is typically 20 to 30% too narrow, by our tests."], "values": {"mean_charges_e": {"Rb": 0.82, "Be": 1.54, "Si": 1.04, "Te": -1.06}, "mean_basin_volumes_Å3": {"Rb": 31.4, "Be": 3.1, "Si": 15.0, "Te": 51.5}}, "structure": {"origin_choice": 2, "cell": {"a": 6.288, "b": 14.173, "c": 25.846}, "sites": [["Rb", "16g", 0.125, 0.125, 0.3083], ["Be", "8a", 0.125, 0.125, 0.125], ["Si", "8b", 0.125, 0.125, 0.625], ["Te", "32h", 0.1223, 0.2807, 0.4291]], "relaxed_in": "r²SCAN+rVV10", "starting_structure": "a calculated one from the Alexandria database"}, "ground_state": {"method": "r²SCAN+rVV10", "program": "our DFT code", "energy_above_hull_meV_per_atom": 46, "magnetic_order": "none"}, "run_times": {"this_property": ["Our DFT code, r²SCAN+rVV10 single point with Bader charges (16 atoms, 80 k-points): 35 s on 16 vCPUs (Intel Xeon)."]}}